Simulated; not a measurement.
{"formula": "Sc6Ni2Pt", "space_group": "Immm", "property": "optical response and colour of a metal", "method": {"name": "r²SCAN", "program": "dft", "known_error": "In our tests on 21 metals, its reflectance near 633 nm missed the measured one by 4 percentage points in the median, but by 19 to 28 in copper, TiN and AuAl₂, and in an earlier test by 38 in VN."}, "notes": ["The spectrum is that of independent particles, without local fields or spin–orbit coupling. The free electrons' damping isn't calculated, but taken as 0.1 eV. The transitions between bands are smeared by 0.1 eV, and their lifetimes, which would smooth peaks and dips, are left out.", "A reflectance is a flat surface's at normal incidence, and the colour is that of its mirror reflection in daylight. They and ε are means over polarisations. The film is free-standing and has that mean ε, and the sunlight is AM1.5G. The sphere is far smaller than the wavelength, and a value for a range is a mean over photon energy.", "The lowest plasmon is taken as the first energy at which ε₁ rises through zero with an ε₂ under 2, or under 5 if that zero is sharp. The strongest peak of energy loss can lie far higher. Over 8 eV ε₁ often grazes zero, so the plasmon can be many eV wide, and another zero could have counted. Its energy hasn't been tested against measurement."], "structure": {"cell": {"a": 8.71, "b": 8.821, "c": 8.919}, "sites": [["Sc", "8l", 0, 0.2032, 0.171], ["Sc", "8m", 0.3065, 0, 0.248], ["Sc", "8n", 0.3192, 0.2722, 0], ["Ni", "4e", 0.15, 0, 0], ["Ni", "4i", 0, 0, 0.3745], ["Pt", "2b", 0, 0.5, 0.5], ["Pt", "2d", 0.5, 0, 0.5]], "relaxed_in": "r²SCAN", "starting_structure": "a calculated one from the Alexandria database"}, "values": {"unscreened_plasma_energy_of_free_electrons_eV": 1.7, "least_unscreened_plasma_energy_over_polarisations_eV": 1.49, "polarisation_of_plasmon_and_onset": "along c", "lowest_plasmon_eV": 12.42, "interband_onset_eV": null, "reflectance_percent": {"450 nm": 49, "550 nm": 55, "633 nm": 57, "650 nm": 57}, "permittivity_at_633_nm": {"ε1": -2.6, "ε2": 22}, "interband_ε2": {"0.5 eV": 63, "0.75 eV": 39, "1 eV": 27, "1.25 eV": 27, "1.5 eV": 27, "2 eV": 21, "3 eV": 11, "5 eV": 6.4}, "plasmonic_quality_−ε1/ε2_at_633_nm": 0.12, "colour_CIELAB": {"L*": 79, "a*": 1, "b*": 6, "C*": 6}, "sunlight_absorbed_by_an_opaque_piece_percent": 44, "daylight_through_a_10_nm_film_percent": 26, "width_of_hyperbolic_range_eV": 0.0, "absorption_of_a_small_sphere_in_water_um2_per_um3": {"400 to 700 nm": 18, "700 to 1350 nm": 5.1}, "mean_interband_ε2_from_800_to_2500_nm": 33}, "ground_state": {"method": "r²SCAN", "program": "dft", "energy_above_hull_meV_per_atom": 20, "magnetic_order": "none"}, "notes_on_the_results": {"notes": ["The free electrons' plasma energy is 1.70 eV (1.5 along a, 1.8 along b and 1.9 along c). The plasmon is given for light polarised along c, where the crystal conducts best. That polarisation's ε₁ first rises through zero at 0.90 eV, but with an ε₂ of 36 that is too damped to count as a plasmon. The lowest zero that is sharp, or has little loss, is the plasmon at 12.42 eV.", "For light polarised along c, the ε₂ of the transitions between bands is already over 1 at 0.3 eV, the lowest energy that is looked at, so no onset is given. A clear window, in which it stays under 1 just above the plasmon, is looked for only where the plasmon lies under 5 eV.", "At 633 nm, by axis, ε is 2.0 + 21i along a, −2.1 + 19i along b and −7.6 + 25i along c. Depending on the polarisation, it reflects 53% along a, 55% along b and 63% along c, a contrast of 10 points.", "The absorption of a small sphere of it in water has no strong, clear peak between 0.5 and 5 eV, but rises to 75 μm² per μm³ by 5 eV. The sphere's plasmon needs ε₁ near −3.5 and a small ε₂.", "From 2.62 eV to 3.27 eV, ε₁ is negative for one polarisation and positive for another, and that is the widest of several such stretches. But to count as hyperbolic it has to be larger in size than ε₂ in both, and no such range is 0.05 eV wide. Within that stretch it comes nearest at 3.04 eV, where ε is −2.1 + 11i along a, 1.7 + 11i along b and −1.4 + 11i along c."]}, "run_times": {"this_property": ["r²SCAN single point with independent-particle optics (18 atoms, 192 k-points, 48-point k-mesh for the optics, 310 bands, k·p interpolation between the k-points): 69 s on 16 vCPUs (AMD EPYC)."]}}